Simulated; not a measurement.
{"formula": "NaZnPO4", "space_group": "P2_1/c", "property": "point defect", "of": {"defect": "F on O's site", "site": ["O", "4e", 0.4164, 0.1745, 0.0701]}, "method": {"name": "HSE06 supercell at one k-point, with the atoms held where r²SCAN left them after a search in PBEsol, and corrected for its size", "program": "VASP 6.6.1, with our DFT code for the band gap and the permittivities, and pydefect 0.10.1 for the correction"}, "notes": ["The remaining notes are on the crystal's structure and ground state.", "The gap in r²SCAN is typically 20 to 30% too narrow, by our tests."], "caution": "Some of these results are doubtful; see the notes after them.", "structure": {"cell": {"a": 5.201, "b": 9.957, "c": 8.991, "beta": 124.95}, "sites": [["Na", "4e", 0.2007, 0.1164, 0.4841], ["Zn", "4e", 0.3019, 0.6699, 0.5068], ["P", "4e", 0.4202, 0.0983, 0.2195], ["O", "4e", 0.1126, 0.1265, 0.202], ["O", "4e", 0.3055, 0.6441, 0.087], ["O", "4e", 0.4164, 0.1745, 0.0701], ["O", "4e", 0.4724, 0.553, 0.714]], "relaxed_in": "r²SCAN", "starting_structure": "a calculated one from the Materials Project"}, "values": {"host_band_gap_eV": 5.87, "stable_charges": [1, -1], "transition_levels": [{"charges": "+1/-1", "above_valence_band_eV": 4.14, "below_conduction_band_eV": 1.73}]}, "ground_state": {"method": "r²SCAN", "program": "our DFT code", "energy_above_hull_meV_per_atom": 0, "magnetic_order": "none"}, "notes_on_the_results": {"notes": ["Charges from +1 to −1 were calculated, in a supercell of 112 atoms whose images lie 12.4 Å apart. There, at one mean-value k-point, away from Γ, VASP relaxed 13 defect structures with PBEsol, and then, with r²SCAN, the best at each charge that the defect held. A relaxation stops, often at its first step in the second functional, once it is predicted to gain under 4 meV more in the first or 8 meV in the second, and that gain is counted. One that runs out of steps may have up to 50 meV left. The size correction (after Kumagai and Oba) uses a static permittivity of 4.7 to 5.8 by axis. Of three sites it is on the one that is lowest at a charge of +1, by 0.06 and 0.09 eV in PBEsol. Its other charges were started only there, and on another site its levels may differ. Of the four sites that O has, only three were calculated.", "VASP then ran HSE06 on three of the defect's structures and on the perfect cell, with the atoms held. Those are the states that were stable in r²SCAN or might become so, and the hybrid hasn't tested any other charge. The valence-band top is the perfect cell's highest level, moved by r²SCAN's step from its k-point to the true top, and the gap of 5.9 eV is HSE06's by our DFT code.", "As the Fermi level rises through the gap, the defect's charge goes from +1 to −1. (+1/−1) lies 4.14 eV above the valence-band top and 1.73 eV below the conduction-band bottom. It takes more than one electron at once (negative U), and there the charge 0 lies 0.89 eV higher.", "Counting from the valence-band top, the study from r²SCAN's energies, in the same gap, has (+1/−1) at 3.97 eV.", "At a charge of +1, it has 1 P at 1.62 Å, 1 Zn at 2.40 Å and 1 Na at 2.46 Å, where O had 1 P at 1.53 Å, 1 Zn at 1.95 Å and 1 Na at 2.28 Å. At a charge of −1, it has 2 Zn at 2.14 to 2.39 Å and 1 Na at 2.22 Å, where O had 1 P at 1.53 Å, 1 Zn at 1.95 Å and 1 Na at 2.28 Å (of which 1 P is now 3.12 Å away), and lies 2.0 Å off the site.", "At a charge of −1 it has moved so far that it is really an interstitial beside a vacancy. Only the nearest neighbours are listed, so longer bonds may be left out.", "HSE06 often makes so wide a gap too narrow, by a few tenths of an eV or, in the widest, by over 2 eV, so levels may lie further from one edge or both than is given, and one just inside the true gap may be missed.", "Another form of this crystal is 1 meV per atom lower, so this one may be unstable to a distortion that this supercell can't hold."], "on_the_method": {"known_error": "Twenty donors' levels were 0.13 eV from measured ones on average, but the eight deeper than 0.1 eV were 0.3 off and the worst 1.2."}}, "run_times": {"this_property": ["Our DFT code, r²SCAN single point (28 atoms, 24 k-points): 13 s on 4 vCPUs (AMD EPYC).", "Our DFT code, HSE06 single point with band energies (28 atoms, 12 k-points, bands at 2 k-points): 97 s on 16 vCPUs (AMD EPYC).", "Our DFT code, r²SCAN single point with band energies (28 atoms, 72 k-points, bands at 4 k-points): 10 s on 16 vCPUs (AMD EPYC).", "Our DFT code, r²SCAN DFPT Γ-point phonons, permittivity and Born charges with their ground state (28 atoms, 24 k-points, further k-points of its own for the field's response): 45 s on 16 vCPUs (AMD EPYC).", "pydefect, finite-size charge corrections, 14 runs: 2 to 3 s each on 4 vCPUs (AMD EPYC), summing to 31 s.", "Its runs, timed or not, include those on the perfect crystal, and the semilocal search for the defect's structures."]}}